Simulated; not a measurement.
{"material": "amorphous Ba₀.₆Y₀.₄O₁.₂ on SiGe₃", "family": "amorphous insulators on silicon, germanium and other cubic channels", "design": {"channel": "SiGe3", "host": "Ba", "guest": "Y", "share": 0.4, "nitrogen": 0}, "what": "one periodic stack of amorphous Ba₀.₆Y₀.₄O₁.₂ and SiGe₃(001), with two interfaces", "formula": "Ba30Y20Ge64O76Si24", "method": "A stack is periodic, with two abrupt interfaces on SiGe₃(001), and has no native oxide, interlayer, hydrogen or fixed charge. The insulator has just enough extra anions to take the electrons of the faces' cut bonds. The channel is an unstrained, ordered cell of eight atoms, and not a random alloy. The insulator was melted and quenched between the faces by the learned potential PET-MAD, with every mass set to 25 u, under restraints that keep the channel whole, its back bonds free of anions, the anions apart and the film unpolarised. Then r²SCAN relaxed it for up to about eight steps at one k-point, with the channel's inner planes held, and lined up the two sides by the potentials at their atoms. The insulator's edges are medians over 6 cells of the glass alone, which PET-MAD quenched and r²SCAN relaxed. They are from PBE0 with 1/ε∞ of exact exchange, in one snapshot of PET-MAD's zero-point and 300 K vibrations. The channel's edges are HSE06's at r²SCAN's lattice, with the valence edge raised as spin–orbit coupling raises r²SCAN's. The code is our DFT code, but for the channel's lattice and spin–orbit shift and the glass's ε∞, which are VASP's.", "check_against_measurements": {"summary": "This method failed its check, against internal photoemission from one group on 12 channels and photoemission from seven groups on silicon. Between channels, a change in the insulator's conduction edge over the channel's valence edge was 0.68 eV off (root mean square), where 0.5 was allowed and predicting no change gives 0.70. A change of insulator was 0.69 eV off for electrons, against 0.64, and 0.87 for holes, against 0.92. Without silica, both were about twice as far off as predicting no change. Against internal photoemission, the conduction edges of insulators other than silica lay 0.5 eV too low on silicon, on average, and 0.5 eV too high on germanium. Barriers for holes were 0.7 eV too high on average, and Al₂O₃'s and HfO₂'s on silicon 0.9 to 2.3 eV too high. Nine of the alloy channels weren't compared, SiGe among them. The channel's gap, which the barrier for electrons subtracts, is unchecked, as are the density, the permittivity and the bonds.", "properties": {}}, "caveats": ["The potential feels no long-range field, and it sets where the ions near the interface end up, and so the interface's dipole. Melting eight pairs again in r²SCAN moved their mean barriers by up to 0.7 eV, and the standard errors leave that out.", "A stack has a gap if r²SCAN gives it over 0.3 eV at its one k-point. The others are averaged in, and the mean is unsound if they are the majority.", "By our own rule, a cell is partly crystallised if its cations' strongest Bragg peak is over half a perfect crystal's. Glassy ones have 0.15 to 0.4 of it, and some lie between.", "The hybrid's gaps of these glasses can miss those of real films by about 2 eV either way. Silica's is 9.9 eV against a measured 8.9 (Afanas'ev and Stesmans, 2000)."], "this_stack": {"electron_barrier_ev": 1.748, "hole_barrier_ev": 1.859, "r2scan_gap_at_one_k_point_ev": 0.926}, "mean_of_all_stacks": {"electron_barrier_ev": 1.89, "hole_barrier_ev": 1.717, "percent_with_a_gap": 70.0}, "partly_crystallised": false, "strongest_bragg_peak_of_the_cations": 0.245, "mean_atom_of_the_channel_faces": {"bonds_to_insulator_anions": 2.062, "bonds_to_insulator_cations": 0.0, "bonds_along_the_face": 0.0, "share_with_under_four_bonds": 0.0}, "largest_force_left_ev_angstrom": 0.095, "quench_ps": 13.8, "structure_from_learned_potential": {"lattice_angstrom": [[11.229, 0.0, 0.0], [0.0, 11.229, 0.0], [0.0, 0.0, 35.322]], "sites_fractional": [["Ge", 0.9987, 0.9346, 0.4225], ["Ge", 0.2719, 0.2729, 0.397], ["Ge", 0.0215, 0.5164, 0.3956], ["Ge", 0.2383, 0.7318, 0.3913], ["Ge", 0.5292, 0.0222, 0.4], ["Ge", 0.7505, 0.2375, 0.3891], ["Ge", 0.4991, 0.473, 0.3972], ["Ge", 0.7709, 0.7634, 0.4015], ["Ge", 0.3757, 0.1199, 0.3599], ["Ge", 0.3836, 0.616, 0.3567], ["Ge", 0.8948, 0.1003, 0.3593], ["Ge", 0.8773, 0.629, 0.358], ["Si", 0.1289, 0.3748, 0.356], ["Si", 0.1147, 0.8836, 0.3622], ["Si", 0.6315, 0.3756, 0.3541], ["Si", 0.6333, 0.8777, 0.3596], ["Si", 0.2444, 0.9991, 0.321], ["Si", 0.2513, 0.4987, 0.3179], ["Si", 0.7528, 0.0009, 0.3187], ["Si", 0.752, 0.5038, 0.3182], ["Ge", 0.9977, 0.247, 0.3189], ["Ge", 0.0027, 0.7568, 0.319], ["Ge", 0.4999, 0.2487, 0.3182], ["Ge", 0.5057, 0.7536, 0.3197], ["Ge", 0.1264, 0.1236, 0.2782], ["Ge", 0.3736, 0.3764, 0.2782], ["Ge", 0.1264, 0.6236, 0.2782], ["Ge", 0.3736, 0.8764, 0.2782], ["Ge", 0.6264, 0.1236, 0.2782], ["Ge", 0.8736, 0.3764, 0.2782], ["Ge", 0.6264, 0.6236, 0.2782], ["Ge", 0.8736, 0.8764, 0.2782], ["Ge", 0.0014, 0.9986, 0.2375], ["Ge", 0.2486, 0.2514, 0.2375], ["Ge", 0.0014, 0.4986, 0.2375], ["Ge", 0.2486, 0.7514, 0.2375], ["Ge", 0.5014, 0.9986, 0.2375], ["Ge", 0.7486, 0.2514, 0.2375], ["Ge", 0.5014, 0.4986, 0.2375], ["Ge", 0.7486, 0.7514, 0.2375], ["Ge", 0.3736, 0.1236, 0.1978], ["Ge", 0.3736, 0.6236, 0.1978], ["Ge", 0.8736, 0.1236, 0.1978], ["Ge", 0.8736, 0.6236, 0.1978], ["Si", 0.1264, 0.3764, 0.1978], ["Si", 0.1264, 0.8764, 0.1978], ["Si", 0.6264, 0.3764, 0.1978], ["Si", 0.6264, 0.8764, 0.1978], ["Si", 0.2486, 0.9986, 0.159], ["Si", 0.2486, 0.4986, 0.159], ["Si", 0.7486, 0.9986, 0.159], ["Si", 0.7486, 0.4986, 0.159], ["Ge", 0.0014, 0.2514, 0.159], ["Ge", 0.0014, 0.7514, 0.159], ["Ge", 0.5014, 0.2514, 0.159], ["Ge", 0.5014, 0.7514, 0.159], ["Ge", 0.1264, 0.1236, 0.1192], ["Ge", 0.3736, 0.3764, 0.1192], ["Ge", 0.1264, 0.6236, 0.1192], ["Ge", 0.3736, 0.8764, 0.1192], ["Ge", 0.6264, 0.1236, 0.1192], ["Ge", 0.8736, 0.3764, 0.1192], ["Ge", 0.6264, 0.6236, 0.1192], ["Ge", 0.8736, 0.8764, 0.1192], ["Ge", 0.0031, 0.998, 0.0767], ["Ge", 0.2502, 0.2517, 0.0766], ["Ge", 0.0025, 0.4963, 0.0791], ["Ge", 0.2494, 0.753, 0.0791], ["Ge", 0.5009, 0.0024, 0.0782], ["Ge", 0.752, 0.2485, 0.0797], ["Ge", 0.5013, 0.4997, 0.0777], ["Ge", 0.7473, 0.7534, 0.078], ["Ge", 0.3773, 0.1259, 0.0362], ["Ge", 0.3735, 0.629, 0.0388], ["Ge", 0.869, 0.1211, 0.038], ["Ge", 0.867, 0.615, 0.041], ["Si", 0.1318, 0.3837, 0.0375], ["Si", 0.1351, 0.8776, 0.0375], ["Si", 0.634, 0.3752, 0.0408], ["Si", 0.6327, 0.8881, 0.0387], ["Si", 0.2825, 0.9771, 0.998], ["Si", 0.2294, 0.5326, 0.9989], ["Si", 0.7278, 0.0257, 0.9963], ["Si", 0.7673, 0.474, 0.0002], ["Ge", 0.9862, 0.2661, 0.0024], ["Ge", 0.011, 0.728, 0.0058], ["Ge", 0.5267, 0.2442, 0.9994], ["Ge", 0.4951, 0.7737, 0.0018], ["O", 0.8674, 0.2383, 0.7013], ["Ba", 0.6573, 0.0269, 0.6753], ["Y", 0.8487, 0.7142, 0.7472], ["O", 0.0845, 0.0343, 0.7124], ["Ba", 0.5346, 0.9385, 0.7677], ["O", 0.5854, 0.787, 0.6722], ["O", 0.489, 0.9045, 0.8365], ["Y", 0.0424, 0.9227, 0.6583], ["O", 0.2784, 0.8337, 0.5202], ["O", 0.9758, 0.4722, 0.4421], ["O", 0.4562, 0.5331, 0.8919], ["O", 0.352, 0.8689, 0.5971], ["O", 0.7207, 0.0739, 0.533], ["Ba", 0.0834, 0.2892, 0.8368], ["Ba", 0.0054, 0.4609, 0.566], ["Y", 0.3934, 0.8101, 0.6545], ["Ba", 0.1517, 0.6619, 0.4832], ["O", 0.8569, 0.9662, 0.6453], ["Ba", 0.261, 0.598, 0.7657], ["Y", 0.2605, 0.554, 0.8784], ["O", 0.4423, 0.472, 0.7564], ["Ba", 0.1168, 0.8601, 0.9261], ["O", 0.5269, 0.3825, 0.6778], ["O", 0.1227, 0.6237, 0.9857], ["O", 0.7056, 0.7745, 0.7844], ["O", 0.0001, 0.9723, 0.5454], ["O", 0.9004, 0.286, 0.8888], ["Ba", 0.5669, 0.9433, 0.9027], ["O", 0.6408, 0.4218, 0.5888], ["O", 0.7412, 0.6854, 0.444], ["Ba", 0.9839, 0.4267, 0.7284], ["Ba", 0.6915, 0.3208, 0.76], ["Ba", 0.1402, 0.6109, 0.6509], ["O", 0.7032, 0.522, 0.9618], ["O", 0.6271, 0.1486, 0.4097], ["O", 0.782, 0.5415, 0.73], ["O", 0.5025, 0.975, 0.4469], ["O", 0.9801, 0.9724, 0.8832], ["O", 0.0289, 0.2845, 0.5096], ["Ba", 0.5112, 0.7374, 0.4604], ["Ba", 0.675, 0.3251, 0.8847], ["Ba", 0.5725, 0.5821, 0.7059], ["O", 0.1588, 0.6497, 0.5574], ["O", 0.754, 0.8458, 0.5749], ["O", 0.4983, 0.3189, 0.9561], ["Ba", 0.8044, 0.739, 0.6348], ["Y", 0.0668, 0.1638, 0.5576], ["Ba", 0.0653, 0.2465, 0.651], ["Y", 0.7782, 0.7034, 0.9336], ["O", 0.8796, 0.3891, 0.9862], ["O", 0.1386, 0.4241, 0.9009], ["O", 0.6271, 0.1256, 0.9847], ["Y", 0.8307, 0.0248, 0.5865], ["O", 0.2146, 0.8157, 0.687], ["O", 0.6505, 0.3759, 0.5055], ["O", 0.2088, 0.4646, 0.7117], ["Y", 0.918, 0.1068, 0.7446], ["Y", 0.14, 0.8617, 0.5718], ["O", 0.7846, 0.9765, 0.9579], ["O", 0.2437, 0.4735, 0.8248], ["Ba", 0.2565, 0.9777, 0.4676], ["O", 0.3885, 0.1874, 0.7515], ["O", 0.6292, 0.3968, 0.8237], ["O", 0.0326, 0.7819, 0.6165], ["O", 0.5576, 0.7188, 0.9589], ["Y", 0.9669, 0.4219, 0.9239], ["O", 0.8113, 0.2933, 0.4337], ["Ba", 0.4118, 0.3178, 0.8134], ["Y", 0.0982, 0.8527, 0.7436], ["Y", 0.0216, 0.2706, 0.4521], ["Ba", 0.9763, 0.7217, 0.8436], ["O", 0.8415, 0.8943, 0.4227], ["O", 0.051, 0.8438, 0.4597], ["O", 0.3009, 0.775, 0.4348], ["O", 0.5429, 0.7209, 0.5316], ["O", 0.3667, 0.6282, 0.6237], ["O", 0.3815, 0.877, 0.9843], ["Ba", 0.849, 0.795, 0.5121], ["Y", 0.3565, 0.6851, 0.5616], ["O", 0.3053, 0.4936, 0.9625], ["Y", 0.7626, 0.4784, 0.4628], ["O", 0.2726, 0.176, 0.8616], ["O", 0.1816, 0.2905, 0.5879], ["O", 0.131, 0.0288, 0.6107], ["O", 0.7177, 0.7809, 0.8832], ["Ba", 0.4063, 0.4082, 0.6088], ["O", 0.2754, 0.9156, 0.7651], ["O", 0.5646, 0.509, 0.4412], ["O", 0.0229, 0.6736, 0.7737], ["O", 0.1844, 0.7301, 0.8713], ["O", 0.3851, 0.3733, 0.4148], ["O", 0.8847, 0.5812, 0.9016], ["O", 0.9623, 0.4641, 0.6391], ["O", 0.6629, 0.1257, 0.6105], ["Ba", 0.4176, 0.3369, 0.4935], ["O", 0.9583, 0.2585, 0.7782], ["O", 0.7149, 0.1017, 0.8844], ["O", 0.0196, 0.226, 0.9555], ["O", 0.1377, 0.6175, 0.4095], ["O", 0.8098, 0.5697, 0.5159], ["O", 0.4234, 0.5067, 0.5413], ["O", 0.4242, 0.9927, 0.6775], ["Ba", 0.759, 0.3422, 0.646], ["Y", 0.2889, 0.058, 0.7154], ["Y", 0.625, 0.5388, 0.5418], ["Ba", 0.2687, 0.9598, 0.8349], ["Ba", 0.7593, 0.0848, 0.4668], ["Y", 0.3686, 0.3434, 0.7117], ["O", 0.9945, 0.0762, 0.4449], ["Ba", 0.5469, 0.935, 0.5558], ["Y", 0.8823, 0.1003, 0.9137], ["O", 0.2283, 0.0336, 0.9605], ["O", 0.9398, 0.7703, 0.9637], ["Y", 0.648, 0.2391, 0.5579], ["O", 0.9136, 0.2126, 0.588], ["O", 0.7226, 0.0813, 0.7612], ["O", 0.4663, 0.1995, 0.5505], ["Ba", 0.2642, 0.2433, 0.9287], ["Ba", 0.7867, 0.9698, 0.8247], ["O", 0.9656, 0.9328, 0.7815], ["Ba", 0.3475, 0.1087, 0.6134], ["Ba", 0.6003, 0.6487, 0.8343], ["O", 0.9492, 0.7942, 0.7017], ["O", 0.2768, 0.2111, 0.6755], ["Y", 0.4957, 0.5221, 0.9487], ["O", 0.215, 0.2323, 0.442]]}, "structure_after_r2scan": {"lattice_angstrom": [[11.229, 0.0, 0.0], [0.0, 11.229, 0.0], [0.0, 0.0, 35.322]], "sites_fractional": [["Ge", 0.9988, 0.9269, 0.4211], ["Ge", 0.2703, 0.272, 0.396], ["Ge", 0.0202, 0.5141, 0.3948], ["Ge", 0.2382, 0.7282, 0.3912], ["Ge", 0.5287, 0.0186, 0.3985], ["Ge", 0.7503, 0.2307, 0.3883], ["Ge", 0.4976, 0.4706, 0.3956], ["Ge", 0.7679, 0.7618, 0.3997], ["Ge", 0.3749, 0.1191, 0.3595], ["Ge", 0.3834, 0.6156, 0.3559], ["Ge", 0.8974, 0.0989, 0.3579], ["Ge", 0.8758, 0.6262, 0.3575], ["Si", 0.1277, 0.3737, 0.3553], ["Si", 0.1163, 0.878, 0.362], ["Si", 0.6326, 0.3717, 0.3539], ["Si", 0.6329, 0.8763, 0.3583], ["Si", 0.2438, 0.9979, 0.3205], ["Si", 0.2508, 0.4982, 0.3173], ["Si", 0.7531, 0.0015, 0.3179], ["Si", 0.7508, 0.502, 0.3175], ["Ge", 0.9968, 0.2473, 0.3179], ["Ge", 0.002, 0.7544, 0.3185], ["Ge", 0.4992, 0.2476, 0.3177], ["Ge", 0.505, 0.7534, 0.3187], ["Ge", 0.1264, 0.1236, 0.2782], ["Ge", 0.3736, 0.3764, 0.2782], ["Ge", 0.1264, 0.6236, 0.2782], ["Ge", 0.3736, 0.8764, 0.2782], ["Ge", 0.6264, 0.1236, 0.2782], ["Ge", 0.8736, 0.3764, 0.2782], ["Ge", 0.6264, 0.6236, 0.2782], ["Ge", 0.8736, 0.8764, 0.2782], ["Ge", 0.0014, 0.9986, 0.2375], ["Ge", 0.2486, 0.2514, 0.2375], ["Ge", 0.0014, 0.4986, 0.2375], ["Ge", 0.2486, 0.7514, 0.2375], ["Ge", 0.5014, 0.9986, 0.2375], ["Ge", 0.7486, 0.2514, 0.2375], ["Ge", 0.5014, 0.4986, 0.2375], ["Ge", 0.7486, 0.7514, 0.2375], ["Ge", 0.3736, 0.1236, 0.1978], ["Ge", 0.3736, 0.6236, 0.1978], ["Ge", 0.8736, 0.1236, 0.1978], ["Ge", 0.8736, 0.6236, 0.1978], ["Si", 0.1264, 0.3764, 0.1978], ["Si", 0.1264, 0.8764, 0.1978], ["Si", 0.6264, 0.3764, 0.1978], ["Si", 0.6264, 0.8764, 0.1978], ["Si", 0.2486, 0.9986, 0.159], ["Si", 0.2486, 0.4986, 0.159], ["Si", 0.7486, 0.9986, 0.159], ["Si", 0.7486, 0.4986, 0.159], ["Ge", 0.0014, 0.2514, 0.159], ["Ge", 0.0014, 0.7514, 0.159], ["Ge", 0.5014, 0.2514, 0.159], ["Ge", 0.5014, 0.7514, 0.159], ["Ge", 0.1264, 0.1236, 0.1192], ["Ge", 0.3736, 0.3764, 0.1192], ["Ge", 0.1264, 0.6236, 0.1192], ["Ge", 0.3736, 0.8764, 0.1192], ["Ge", 0.6264, 0.1236, 0.1192], ["Ge", 0.8736, 0.3764, 0.1192], ["Ge", 0.6264, 0.6236, 0.1192], ["Ge", 0.8736, 0.8764, 0.1192], ["Ge", 0.0031, 0.9973, 0.0769], ["Ge", 0.2499, 0.2514, 0.0767], ["Ge", 0.002, 0.4959, 0.0788], ["Ge", 0.2492, 0.7517, 0.0787], ["Ge", 0.5011, 0.0014, 0.0784], ["Ge", 0.7526, 0.2468, 0.0799], ["Ge", 0.5012, 0.4986, 0.0779], ["Ge", 0.7472, 0.7527, 0.0782], ["Ge", 0.3759, 0.1234, 0.0361], ["Ge", 0.3724, 0.6245, 0.0381], ["Ge", 0.8671, 0.1175, 0.0377], ["Ge", 0.8646, 0.6138, 0.0403], ["Si", 0.1296, 0.3811, 0.0365], ["Si", 0.1326, 0.8758, 0.0369], ["Si", 0.6316, 0.3716, 0.0411], ["Si", 0.6303, 0.8848, 0.0383], ["Si", 0.2811, 0.9746, 0.9974], ["Si", 0.2268, 0.5303, 0.9976], ["Si", 0.7249, 0.0221, 0.996], ["Si", 0.7641, 0.47, 0.0004], ["Ge", 0.983, 0.2621, 0.002], ["Ge", 0.0083, 0.7261, 0.0047], ["Ge", 0.526, 0.2397, 0.9992], ["Ge", 0.4925, 0.77, 0.0013], ["O", 0.8569, 0.236, 0.7008], ["Ba", 0.6408, 0.024, 0.6762], ["Y", 0.8445, 0.7188, 0.7487], ["O", 0.0723, 0.0307, 0.7121], ["Ba", 0.519, 0.9188, 0.764], ["O", 0.5684, 0.7855, 0.6759], ["O", 0.4863, 0.914, 0.835], ["Y", 0.0305, 0.9192, 0.658], ["O", 0.2681, 0.8347, 0.5205], ["O", 0.9729, 0.4681, 0.4407], ["O", 0.4513, 0.5233, 0.8918], ["O", 0.3389, 0.8667, 0.5976], ["O", 0.7107, 0.0664, 0.5318], ["Ba", 0.0718, 0.2816, 0.8367], ["Ba", 0.9954, 0.4562, 0.5665], ["Y", 0.3792, 0.8074, 0.6554], ["Ba", 0.1475, 0.6569, 0.4833], ["O", 0.8452, 0.9666, 0.6466], ["Ba", 0.2515, 0.5969, 0.7681], ["Y", 0.2534, 0.5453, 0.8802], ["O", 0.4349, 0.4712, 0.7578], ["Ba", 0.1175, 0.8547, 0.9262], ["O", 0.5162, 0.3839, 0.678], ["O", 0.122, 0.6236, 0.9852], ["O", 0.6851, 0.7612, 0.7825], ["O", 0.985, 0.9686, 0.5453], ["O", 0.8903, 0.2733, 0.8886], ["Ba", 0.5595, 0.9264, 0.9027], ["O", 0.6237, 0.412, 0.5873], ["O", 0.7367, 0.6878, 0.4424], ["Ba", 0.9732, 0.4222, 0.7307], ["Ba", 0.6863, 0.3097, 0.7603], ["Ba", 0.1253, 0.6088, 0.6525], ["O", 0.699, 0.5175, 0.9621], ["O", 0.6276, 0.1427, 0.4088], ["O", 0.7805, 0.5414, 0.7323], ["O", 0.4979, 0.9695, 0.4447], ["O", 0.9753, 0.9576, 0.882], ["O", 0.0152, 0.273, 0.5076], ["Ba", 0.5076, 0.7352, 0.4607], ["Ba", 0.663, 0.3048, 0.8858], ["Ba", 0.5705, 0.5808, 0.7098], ["O", 0.1471, 0.6503, 0.5566], ["O", 0.7413, 0.8413, 0.5769], ["O", 0.4926, 0.3142, 0.9563], ["Ba", 0.7948, 0.7352, 0.6375], ["Y", 0.0504, 0.159, 0.5576], ["Ba", 0.0518, 0.2444, 0.651], ["Y", 0.7761, 0.6948, 0.9326], ["O", 0.8753, 0.3846, 0.9862], ["O", 0.1276, 0.4148, 0.9005], ["O", 0.6266, 0.1232, 0.9832], ["Y", 0.8155, 0.021, 0.5876], ["O", 0.2016, 0.812, 0.6863], ["O", 0.637, 0.3711, 0.5041], ["O", 0.1968, 0.4662, 0.7127], ["Y", 0.9019, 0.0975, 0.7425], ["Y", 0.1287, 0.8602, 0.5718], ["O", 0.7821, 0.97, 0.9581], ["O", 0.2344, 0.4685, 0.8263], ["Ba", 0.2507, 0.975, 0.4682], ["O", 0.3677, 0.1917, 0.7517], ["O", 0.6227, 0.3839, 0.8247], ["O", 0.0189, 0.7805, 0.6157], ["O", 0.5517, 0.7145, 0.958], ["Y", 0.9567, 0.4107, 0.9232], ["O", 0.8091, 0.2886, 0.4327], ["Ba", 0.4011, 0.3116, 0.8136], ["Y", 0.0903, 0.8474, 0.7423], ["Y", 0.018, 0.2667, 0.4502], ["Ba", 0.9729, 0.7207, 0.845], ["O", 0.841, 0.8956, 0.4173], ["O", 0.0442, 0.8368, 0.459], ["O", 0.2974, 0.771, 0.4351], ["O", 0.5326, 0.7174, 0.5315], ["O", 0.3522, 0.6267, 0.6234], ["O", 0.3806, 0.8749, 0.9838], ["Ba", 0.8376, 0.7904, 0.5155], ["Y", 0.3443, 0.6832, 0.5622], ["O", 0.2982, 0.4937, 0.9598], ["Y", 0.7534, 0.4732, 0.4627], ["O", 0.2633, 0.1734, 0.8619], ["O", 0.1645, 0.2888, 0.5866], ["O", 0.1169, 0.028, 0.6101], ["O", 0.7117, 0.7685, 0.8823], ["Ba", 0.3956, 0.408, 0.6104], ["O", 0.2636, 0.9136, 0.7648], ["O", 0.5627, 0.511, 0.4388], ["O", 0.0187, 0.6704, 0.774], ["O", 0.1838, 0.7233, 0.8718], ["O", 0.3825, 0.3736, 0.4133], ["O", 0.8801, 0.5723, 0.9009], ["O", 0.9484, 0.4615, 0.6376], ["O", 0.6469, 0.1196, 0.6091], ["Ba", 0.4025, 0.3317, 0.494], ["O", 0.9371, 0.2447, 0.7792], ["O", 0.7094, 0.0841, 0.8839], ["O", 0.014, 0.2203, 0.9552], ["O", 0.1372, 0.6136, 0.4084], ["O", 0.794, 0.5653, 0.5149], ["O", 0.4089, 0.5051, 0.5402], ["O", 0.4072, 0.9921, 0.6775], ["Ba", 0.7468, 0.3368, 0.645], ["Y", 0.2751, 0.0623, 0.7157], ["Y", 0.6101, 0.5327, 0.5412], ["Ba", 0.2676, 0.9588, 0.835], ["Ba", 0.7631, 0.0793, 0.467], ["Y", 0.3569, 0.3469, 0.7124], ["O", 0.9989, 0.0712, 0.4414], ["Ba", 0.5334, 0.9326, 0.556], ["Y", 0.8765, 0.0863, 0.9123], ["O", 0.2287, 0.0297, 0.9594], ["O", 0.9398, 0.7638, 0.9617], ["Y", 0.6343, 0.232, 0.5564], ["O", 0.8959, 0.2105, 0.587], ["O", 0.7053, 0.0695, 0.7562], ["O", 0.4534, 0.1878, 0.5475], ["Ba", 0.2571, 0.241, 0.9293], ["Ba", 0.7619, 0.9572, 0.8223], ["O", 0.9349, 0.9128, 0.7754], ["Ba", 0.3343, 0.1066, 0.6136], ["Ba", 0.5998, 0.6203, 0.8329], ["O", 0.9431, 0.7834, 0.6996], ["O", 0.2651, 0.2149, 0.6752], ["Y", 0.4912, 0.5176, 0.9487], ["O", 0.2128, 0.2334, 0.441]]}, "definitions": "The barrier for holes is the channel's valence edge less the insulator's, and that for electrons is the insulator's conduction edge less the channel's. By our own rule, the glass's valence edge passes over one filled level for every 20 anions, which in oxides usually puts it 0.2 to 0.7 eV under the highest, and with nitrogen can put it further. Its conduction edge passes over up to as many empty levels that are spread over fewer than ten atoms.", "run_times": ["r²SCAN and HSE06 on the channel's crystal in our DFT code (8 atoms): 227 s on 16 vCPUs (AMD EPYC).", "melt, quench and vibrations of the glass with PET-MAD, 6 runs (88 atoms): 1,200 to 1,798 s each on 4 vCPUs (AMD EPYC).", "r²SCAN relaxation of the glass in our DFT code, 6 runs (88 atoms): 262 to 971 s each on 16 vCPUs (AMD EPYC, Intel Xeon).", "levels of the glass in our DFT code, once with HSE06 and twice with dielectric-dependent PBE0, 6 runs (88 atoms): 263 to 503 s each on 16 vCPUs (AMD EPYC, Intel Xeon).", "melt and quench of the insulator on the channel with PET-MAD, 10 runs (214 atoms): 664 to 1,320 s each on 16 vCPUs (AMD EPYC, Intel Xeon).", "r²SCAN relaxation of the stack in our DFT code, 10 runs (214 atoms): 333 to 560 s each on 16 vCPUs (AMD EPYC, Intel Xeon)."]}